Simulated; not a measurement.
{"formula": "VRhGe", "space_group": "P4/nmm", "property": "Bader charges", "method": {"name": "r²SCAN, with Bader's analysis of the density", "program": "our DFT code", "known_error": "In our tests on over 100 crystals, our DFT code's and VASP's mean charges of an element differed by 0.01 e in the median, and by about 0.3 e at most, in perchlorates, where our DFT code's match a calculation with all the electrons."}, "notes": ["A Bader charge is not an oxidation state: in a salt it's usually smaller, and in an alloy it also counts how the atoms share the space.", "Our own script averages the atoms' charges, and gives any maximum of the density on a bond between two like atoms of a non-metal or metalloid to those atoms.", "Electrons between the atoms, as in an electride, count as an atom's unless the density has a maximum there."], "caution": "The crystal's structure or ground state is in some doubt; see the notes after the results.", "values": {"mean_charges_e": {"V": 0.77, "Rh": -0.55, "Ge": -0.21}, "mean_basin_volumes_Å3": {"V": 10.7, "Rh": 17.2, "Ge": 14.6}}, "structure": {"origin_choice": 2, "cell": {"a": 3.585, "c": 6.613}, "sites": [["V", "2a", 0.75, 0.25, 0], ["Rh", "2c", 0.25, 0.25, 0.3441], ["Ge", "2c", 0.25, 0.25, 0.7105]], "relaxed_in": "r²SCAN", "starting_structure": "a calculated one from the Alexandria database"}, "ground_state": {"method": "r²SCAN", "program": "our DFT code", "energy_above_hull_meV_per_atom": 36, "magnetic_order": "antiferromagnetic"}, "notes_on_the_results": {"notes": ["The remaining notes are on the crystal's structure and ground state.", "The crystal lies 36 meV per atom above another structure of this formula, one built by analogy with a form of TaRhGe, in space group Pnma.", "Only some starts reach its moments, and DFT often gives such a metal moments that the real one lacks, so this one's may not be real."]}, "run_times": {"this_property": ["Our DFT code, r²SCAN single point with Bader charges (6 atoms, 980 k-points, spin-polarised): 94 s on 4 vCPUs (AMD EPYC)."]}}